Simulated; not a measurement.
{"defect": "Si in place of Ga", "passivant": "H", "place": "3.4 Å into the Al₀.₂₅Ga₀.₇₅N from interface 1, the Ga face, (0001), of Al₀.₂₅Ga₀.₇₅N under Al₂O₃", "stack": "Al₂O₃ on Al₀.₂₅Ga₀.₇₅N(0001)", "series": ["H beside an impurity on one Ga site of Al₀.₂₅Ga₀.₇₅N (at Ga119) in a stack of Al₂O₃ on Al₀.₂₅Ga₀.₇₅N(0001), by the impurity"], "model": "The clean cell has 285 atoms and is 11.5 × 11.5 Å in the plane. It repeats 13 Å of Al₀.₂₅Ga₀.₇₅N and 11 Å of amorphous Al₂O₃, with no vacuum. The cell is a periodic stack of 13 Å of Al₀.₂₅Ga₀.₇₅N(0001), at GaN's r²SCAN lattice in the plane, and 11 Å of amorphous Al₂O₃, of about 3.2 g/cm³. The alloy's Al atoms lie at random, while its band edges are those of an ordered crystal. The channel's two faces have 12 N–Al, 10 Ga–O, 4 Al–O, 3 N–H and 1 Ga–H bonds. The film has just enough oxygen to close every shell. The learned potentials NEP89 and PET-MAD melted the film and cooled it over about 110 ps, with restraints that kept the faces' chosen bonds, the layers and a small dipole, and hindered its crystallising. It was chosen from several such quenches for a clean gap and a weak field in the channel, in r²SCAN, as Al₂O₃ on GaN(0001), whose elements were then changed. r²SCAN made and undid 24 defects in it, to let it settle, and relaxed its atoms and its period. A real interface has many local structures, and this is only one model. The disorder of so small a cell leaves a built-in field of about 0.6 V/nm in the film, in HSE06, which shifts its levels with depth. The Al₂O₃ has partly ordered, following the crystal, with its O in five planes, so it is no true glass, though its band edges are taken as the glass's.", "method": "Plane-wave PAW DFT in our DFT code, with waves that fade out about a cutoff of 510 eV and end at 561, the one k-point (¼, ¼, ¼) and 0.01 eV of Gaussian smearing. The meta-GGA r²SCAN and the screened hybrid HSE06 each relaxed all the atoms, at a fixed lattice. The learned potential PET-MAD, which knows no charge, relaxed 52 starts of the bare defect and 88 with the passivant, and proposed their forms. Rough neutral single points, and then the relaxed states' orbitals, suggested which charges could be stable with the Fermi level between about -0.3 and 4.0 eV on HSE06's scale below. No charge past ±4 was tried, nor past ±2 in a cell that differs from the clean one only by an O atom or an added H. r²SCAN relaxed the likeliest forms, and any that were built by rule, with the charge +3, +2, +1 or 0 when bare and +4, +2, +1 or 0 with the passivant. In each charge that the bare defect or the passivated one held, it also relaxed any new form among the lowest two that another learned potential found from those forms and 32 or more distortions. For the bare and the passivated defect that search had two rounds, whose starts and forms are counted together, repeats included. The second had more and other distortions, and handed up to twice as many forms to r²SCAN. HSE06 relaxed the lowest of them, and further starts. Each charge's lowest state was then solved again with a free spin and a search for lower electronic states. A charge counts only if it stays at the defect, and its periodic images are removed by this study's own solution of Komsa and Pasquarello's model for layered dielectrics. The single points are only of the charges that HSE06 holds. So small a cell can't show a shallow level. A layer's band edges are calculated apart, in the same functional on a k-mesh, and lined up by the potential at its inner atoms. They are the bulk material's, and lack a thin layer's confinement, though a monolayer's are those of the lone sheet. A crystal's have r²SCAN's shift from spin–orbit coupling, which nothing else has, and a glass's lie in the tails of its bands. No energy has vibrations or temperature.", "known_errors": "Against 10 measured activation energies of H₂'s reaction with dangling bonds and of the H's loss, with zero-point terms, HSE06 was 0.35 eV off on average (16% of their size). That missed our marks, but beat predicting no change between like cases. The others' mean misses were: HISS 0.36 eV (17%), r²SCAN 0.39 eV (18%). At the Si and Ge of a channel, its barriers counted from H₂ in the gas were on average 0.33 eV too low (21%), and its energies to free an H atom 0.48 eV too high (18%). Some of the measured barriers count from H₂ dissolved in the oxide, which could move that first error by 0.1 eV (6%) either way. Those are all in Si, SiGe, SiC or SiO₂, and no other material's, passivant's or step's energy was checked. r²SCAN's anharmonic X–H stretches were on average 2.6% from 12 measured ones, some of them on free surfaces. That failed our check, as it did no better between like cases than predicting no change. Against 10 measured levels of dangling bonds at Si and SiC under SiO₂, HSE06 was 0.58 eV off on average (28% of the gap). That failed our check, as it did no better between like cases than predicting no change. On Si its +1/0 levels were on average 0.31 eV too low (28%), and its 0/−1 levels 0.13 eV too high (12%). On SiC those of a C adatom over a second-layer C, which may not be the measured centre, were 2.01 eV too high (62%). On the hollow site, which was tried afterwards, its +1/0 level was 0.43 eV too low (13%), and its 0/−1 level 0.92 eV too high (28%). Against 46 measured levels of main-group defects in bulk crystals, placed in the middle of such stacks' channels, HSE06 gave a value for 43, and was 0.13 eV off on average (7% of the gap). That missed our marks, but beat predicting no change between like cases. Against 24 measured levels of transition metals placed likewise, HSE06 was 0.18 eV off on average (13% of the gap). That passed our check. Against 9 measured levels in insulators, which are less surely assigned, HSE06 gave a value for 7, and was 0.54 eV off on average (8% of the insulator's calculated gap), mostly too low. That missed our marks, but beat predicting no change between like cases. Against 36 measured valence offsets at insulators, HSE06 was 0.73 eV off on average (36% of their size), mostly too low. That missed our marks, but beat predicting no change between like cases. HSE06's isotropic hyperfine couplings were a median of 22% from 9 measured ones. That missed our marks, but beat predicting no change between like cases. This stack's HSE06 barrier for holes from Al₀.₂₅Ga₀.₇₅N into amorphous Al₂O₃, at its (0001) face, is 0.77 eV (77%) under the median of 2 laboratories' measurements. This stack's HSE06 barrier for electrons from Al₀.₂₅Ga₀.₇₅N into amorphous Al₂O₃, at its (0001) face, is 0.64 eV (30%) under one laboratory's measurement. A 4×4 k-mesh moved r²SCAN's formation energies of seven defects by up to 0.03 eV (about 1%) in a stack on Si that is 12 Å wide, and a Si vacancy's by 0.18 eV (about 5%) in one of 11 Å. The search for forms had one round unless the method says two, and it can miss a lower one, above all in a glass. After one round, a harder search put some charge over 0.1 eV lower in r²SCAN in 18 of 70 random defects, by 0.55 eV on average (19% of those formation energies) and up to 1.3. After two, a third round did so in 8 of 50 others, by 0.47 eV on average (23% of those formation energies) and up to 1.0. A state with fewer than two unpaired electrons had our DFT code's light search for lower electronic states, and its standard one lowered none of 180 such states. In 139 defects, VASP's r²SCAN levels on the same structures differed by 0.02 eV on average (0.8% of the first layer's HSE06 gap). In 73 cases drawn at random, a wider search from another seed found a passivated form over 0.1 eV lower in r²SCAN for 21, by up to 3.44 eV (74% of its binding energy). In 69 cases, VASP's r²SCAN binding energy on the same structures differed by 0.03 eV on average (0.5%).", "notes": ["In HSE06's charge +2 and +1 the passivant isn't bonded to Si286, as it is in the rest. A level between the two sorts moves the passivant, which may have a barrier.", "The lone interstitial: In HSE06's charge +1 it brings the new bonds Ga46–H286 and N61–H286. In HSE06's charge −1 it brings the new bonds Al47–H286, Ga48–H286 and Ga52–H286.", "Bare: None of the other charges that were tried gave HSE06 a deep level in that range. This cell can't show a shallow level."], "conventions": "Edges, levels and orbitals count from each functional's own valence edge of Al₀.₂₅Ga₀.₇₅N, where that layer comes nearest to the bare defect, though a lone interstitial inside that layer counts from the edge at its own place. A built-in field makes that edge vary with depth, which moves any energy that changes the charge. A binding energy is what it takes to remove the passivant, and a reaction energy is negative where passivation gives energy off. An energy at an edge or at mid-gap has the Fermi level there in Al₀.₂₅Ga₀.₇₅N, and each defect in its lowest held charge. Atoms keep their numbers in the clean stack, added ones follow those, and z runs across the layers. Each near atom is at its periodic image nearest the defect, so a bond may cross the cell's edge. An IAO charge is an atom's charge in our DFT code's intrinsic atomic orbitals.", "band_edges_eV": {"HSE06": {"Al₀.₂₅Ga₀.₇₅N": {"valence": 0.0, "conduction": 3.71}, "amorphous Al₂O₃": {"valence": -0.21, "conduction": 5.22}}, "HISS": {"Al₀.₂₅Ga₀.₇₅N": {"valence": 0.0, "conduction": 4.6}, "amorphous Al₂O₃": {"valence": -0.44, "conduction": 6.07}}, "TASK": {"Al₀.₂₅Ga₀.₇₅N": {"valence": 0.0, "conduction": 3.67}, "amorphous Al₂O₃": {"valence": -0.06, "conduction": 6.06}}, "r²SCAN": {"Al₀.₂₅Ga₀.₇₅N": {"valence": 0.0, "conduction": 2.89}, "amorphous Al₂O₃": {"valence": 0.04, "conduction": 4.41}}, "G₀W₀ from HSE06, in the bulk crystal, on HSE06's scale, with no like correction to the defect's levels": {"known_error": "G₀W₀'s edges aren't shown to be better than the hybrids'. It has no vertex terms or vibrations, its gap of Si is 1.41 eV, or 26% over the 1.12 measured at room temperature, and a start from r²SCAN made seven crystals' gaps 6 to 15% narrower.", "Al₀.₂₅Ga₀.₇₅N": {"valence": -0.83, "conduction": 3.65}}}, "binding_energy_eV": {"against a free H atom": {"with both in charge +1": {"HSE06": -0.01, "HISS": -0.04, "r²SCAN": 0.13}, "at the valence edge": {"HSE06": 3.0, "HISS": 3.47, "r²SCAN": 2.47}, "at mid-gap": {"HSE06": 1.15, "HISS": 1.17, "r²SCAN": 1.02}, "at the conduction edge": {"HSE06": 1.46, "HISS": 1.79, "r²SCAN": 1.31}}, "against interstitial H, as found at one place 5.0 Å into the Al₀.₂₅Ga₀.₇₅N": {"at the valence edge, where HSE06 gives that the charge +1": {"HSE06": -0.04, "r²SCAN": -0.05}, "at mid-gap, where HSE06 gives that the charge +1": {"HSE06": -0.04, "r²SCAN": -0.05}, "at the conduction edge, where HSE06 gives that the charge −1": {"HSE06": 0.49, "r²SCAN": 0.49}}}, "reaction_energy_at_mid-gap_eV": {"exchanging atoms with H₂ molecules": {"HSE06": 1.12, "HISS": 1.09, "r²SCAN": 1.32}}, "effect on the gap of Al₀.₂₅Ga₀.₇₅N": {"bare, it has the charge +1 across the gap, as a fixed charge or an ionised donor; with the passivant, it has a deep level in the gap": ["HSE06", "HISS", "TASK", "r²SCAN"]}, "lowest_held_charges_as_the_Fermi_level_rises_through_that_gap": {"bare": {"HSE06": ["+1"], "HISS": ["+1"], "TASK": ["+1"], "r²SCAN": ["+1"]}, "passivated": {"HSE06": ["+2", "0"], "HISS": ["+2", "0"], "TASK": ["+2", "0"], "r²SCAN": ["+2", "0"]}}, "charge_transition_levels_eV": {"bare": "No deep level was found.", "passivated": {"+2/+1, which are never the lowest together in HSE06": {"HSE06": 3.01, "HISS": 3.51, "TASK": 2.67, "r²SCAN": 2.34}, "+2/0": {"HSE06": 2.63, "HISS": 3.13, "TASK": 2.15, "r²SCAN": 2.03}, "+1/0, which are never the lowest together in HSE06": {"HSE06": 2.25, "HISS": 2.76, "TASK": 1.63, "r²SCAN": 1.72}}}, "agreement_of_the_functionals": {"spread_of_the_binding_energy_at_mid-gap": "0.15 eV, or 13% of HSE06's binding energy", "all_give_the_reaction_with_the_elements_one_sign": true}, "bare_at_mid-gap_in_HSE06": [{"charge": "+1", "net_spin_moment_mu_B": 0, "atoms": [{"atom": "Si286", "bonds_angstrom": {"N134": 1.78, "N104": 1.78, "N94": 1.782, "N105": 1.794}, "bond_angles_degrees": [108.5, 108.5, 108.9, 109.8, 110.3, 110.9], "iao_charge": 1.44}], "new_bonds_angstrom": {"N94–Si286": 1.78, "N104–Si286": 1.78, "N105–Si286": 1.79, "N134–Si286": 1.78}, "largest_move_of_a_host_atom_angstrom": {"within 5 Å": 0.17, "beyond": 0.04}, "included_correction_for_periodic_images_eV": 0.11}], "passivated_in_HSE06": [{"charge": "+2", "net_spin_moment_mu_B": 0, "atoms": [{"atom": "Si286", "bonds_angstrom": {"N94": 1.754, "N105": 1.765, "N104": 1.778, "N134": 1.793}, "bond_angles_degrees": [104.3, 106.4, 107.8, 111.8, 112.2, 113.7], "iao_charge": 1.46}, {"atom": "H287", "bonds_angstrom": {"N134": 1.011}, "iao_charge": 0.25}, {"atom": "N134", "bonds_angstrom": {"H287": 1.011, "Si286": 1.793, "Ga150": 2.026, "Ga139": 2.04}, "bond_angles_degrees": [99.0, 101.7, 108.6, 109.2, 115.5, 120.5], "iao_charge": -0.84, "iao_charge_in_the_clean_stack": -0.86}, {"atom": "Ga149", "bonds_angstrom": {"O164": 1.782, "N131": 1.899, "N133": 1.912}, "bond_angles_degrees": [106.1, 111.5, 142.4], "iao_charge": 0.99, "iao_charge_in_the_clean_stack": 0.94}], "new_bonds_angstrom": {"N94–Si286": 1.75, "N104–Si286": 1.78, "N105–Si286": 1.76, "N134–Si286": 1.79, "N134–H287": 1.01}, "broken_bonds_angstrom": {"N134–Ga149": 2.99}, "largest_move_of_a_host_atom_angstrom": {"within 5 Å": 0.69, "beyond": 0.09}, "included_correction_for_periodic_images_eV": 0.42, "near_atoms_angstrom": {"Si286": [-0.2, -0.85, -0.52], "N134": [-0.17, -0.75, 1.27], "N94": [1.42, -0.43, -1.01], "N105": [-1.43, 0.29, -1.06], "H287": [-0.52, -1.67, 1.49], "Ga120": [-1.07, 2.18, -0.39], "Ga110": [2.0, 1.39, -0.36], "Ga150": [-1.58, 0.44, 2.1], "N104": [-0.62, -2.53, -0.96], "Ga139": [1.59, -0.45, 2.26], "N135": [-1.07, 2.17, 1.55], "N125": [2.05, 1.31, 1.6], "N91": [0.69, 2.7, -0.97], "Ga109": [2.85, -1.68, -0.39], "Ga117": [-3.32, -0.13, -0.45], "Al90": [-1.55, 0.36, -3.0], "Ga79": [1.54, -0.39, -3.01], "Ga136": [0.7, 2.54, 2.3], "N74": [-0.25, -0.88, -3.57], "Ga149": [-0.88, -3.32, 2.61], "N131": [-2.46, -3.23, 1.57], "N133": [0.57, -4.08, 1.62], "O164": [-1.32, -2.72, 4.23]}}, {"charge": "+1", "net_spin_moment_mu_B": 1, "atoms": [{"atom": "Si286", "bonds_angstrom": {"N134": 1.758, "N94": 1.762, "N105": 1.773, "N104": 1.786}, "bond_angles_degrees": [102.8, 105.1, 111.2, 111.4, 112.1, 113.8], "iao_charge": 1.45}, {"atom": "H287", "bonds_angstrom": {"N134": 1.045, "Ga149": 1.86}, "bond_angles_degrees": [173.0], "iao_charge": 0.22}, {"atom": "Ga149", "bonds_angstrom": {"H287": 1.86, "O164": 1.88, "N131": 1.976, "N133": 2.064}, "bond_angles_degrees": [90.6, 91.3, 99.7, 106.1, 116.8, 141.9], "iao_charge": 0.68, "iao_charge_in_the_clean_stack": 0.94}, {"atom": "N134", "bonds_angstrom": {"H287": 1.045, "Si286": 1.758, "Ga150": 1.992, "Ga139": 2.019}, "bond_angles_degrees": [92.6, 97.9, 106.5, 110.8, 118.0, 123.5], "iao_charge": -0.88, "iao_charge_in_the_clean_stack": -0.86}], "new_bonds_angstrom": {"N94–Si286": 1.76, "N104–Si286": 1.79, "N105–Si286": 1.77, "N134–Si286": 1.76, "N134–H287": 1.04, "Ga149–H287": 1.86}, "broken_bonds_angstrom": {"N134–Ga149": 2.9}, "largest_move_of_a_host_atom_angstrom": {"within 5 Å": 0.52, "beyond": 0.14}, "hirshfeld_spins": {"Ga149": 0.35, "N133": 0.11, "N134": 0.11, "O164": 0.08}, "hyperfine_couplings_MHz": [{"atom": "Ga149", "isotope": "Ga-69", "isotropic": 3088.3, "principal_values": [3002.1, 3005.6, 3257.2]}, {"atom": "O164", "isotope": "O-17", "isotropic": -76.4, "principal_values": [-104.3, -62.6, -62.4]}, {"atom": "N133", "isotope": "N-14", "isotropic": 55.1, "principal_values": [49.2, 49.5, 66.5]}, {"atom": "H287", "isotope": "H-1", "isotropic": -32.6, "principal_values": [-64.8, -63.7, 30.6]}], "localised_orbitals": [{"eV": 2.21, "spin": "up", "filling": 1.0, "share_on_the_near_atoms": 0.78, "largest_shares": {"Ga149": 0.26, "H287": 0.19, "N133": 0.12, "N134": 0.09}}], "included_correction_for_periodic_images_eV": 0.11}, {"charge": "0", "net_spin_moment_mu_B": 0, "atoms": [{"atom": "Si286", "bonds_angstrom": {"H287": 1.595, "N94": 1.818, "N134": 1.824, "N105": 1.838, "N104": 1.933}, "iao_charge": 1.33}, {"atom": "H287", "bonds_angstrom": {"Si286": 1.595, "Ga110": 1.946}, "bond_angles_degrees": [111.2], "iao_charge": -0.27}], "new_bonds_angstrom": {"N94–Si286": 1.82, "N104–Si286": 1.93, "N105–Si286": 1.84, "Ga110–H287": 1.95, "N134–Si286": 1.82, "Si286–H287": 1.59}, "largest_move_of_a_host_atom_angstrom": {"within 5 Å": 0.25, "beyond": 0.1}, "localised_orbitals": [{"eV": 0.71, "spin": "both", "filling": 1.0, "share_on_the_near_atoms": 0.8, "largest_shares": {"H287": 0.33, "N94": 0.1, "N105": 0.09, "N134": 0.08}}], "included_correction_for_periodic_images_eV": 0.0}], "hydrogen's_vibrations_in_r²SCAN": {"charge": "+2", "stretches_with_only_that_bond's_atoms_moving_per_cm": [{"bond": "N134–H287", "length_angstrom": 1.014, "with_H": {"harmonic": 3486, "anharmonic_fundamental": 3334}, "with_D": {"harmonic": 2547, "anharmonic_fundamental": 2465}}], "harmonic_modes_of_its_H_with_all_other_atoms_held_per_cm": [531, 895, 3388], "their_zero_point_energy_eV": {"H": 0.298, "D": 0.211}}, "higher_forms_with_the_passivant": {"charge +2": {"HSE06": [{"eV_higher": 0.15, "net_spin_moment_mu_B": 0, "new_bonds_angstrom": {"N91–H287": 1.01, "N94–Si286": 1.79, "N104–Si286": 1.78, "N105–Si286": 1.8, "N134–Si286": 1.78}, "broken_bonds_angstrom": {"Ga76–N91": 2.92}}], "r²SCAN": [{"eV_higher": 0.08, "net_spin_moment_mu_B": 0, "new_bonds_angstrom": {"N94–Si286": 1.76, "N104–Si286": 1.76, "N105–Si286": 1.79, "N134–Si286": 1.82, "N134–H287": 1.01}, "broken_bonds_angstrom": {"N134–Ga150": 2.98}}, {"eV_higher": 0.13, "net_spin_moment_mu_B": 0, "new_bonds_angstrom": {"N94–Si286": 1.78, "N104–Si286": 1.77, "N105–Si286": 1.81, "N134–Si286": 1.79, "N135–H287": 1.03}, "broken_bonds_angstrom": {"N135–Ga144": 2.52}}, {"eV_higher": 0.2, "net_spin_moment_mu_B": 0, "new_bonds_angstrom": {"N44–Ga89": 2.27, "N94–Si286": 1.77, "N104–Si286": 1.8, "N104–H287": 1.01, "N105–Si286": 1.78, "N134–Si286": 1.75}, "broken_bonds_angstrom": {"Ga89–N104": 2.97}}, {"eV_higher": 0.39, "net_spin_moment_mu_B": 0, "new_bonds_angstrom": {"N94–Si286": 1.77, "N104–Si286": 1.75, "N105–Si286": 1.82, "N105–H287": 1.02, "Ga120–H287": 1.94, "N134–Si286": 1.77}, "broken_bonds_angstrom": {"N105–Ga120": 2.83}}, {"eV_higher": 0.46, "net_spin_moment_mu_B": 0, "new_bonds_angstrom": {"N65–H287": 1.03, "N94–Si286": 1.79, "N104–Si286": 1.78, "N105–Si286": 1.8, "N134–Si286": 1.78}}, {"eV_higher": 0.52, "net_spin_moment_mu_B": 0, "new_bonds_angstrom": {"N94–Si286": 1.8, "N94–H287": 1.02, "N104–Si286": 1.75, "N105–Si286": 1.78, "Ga110–H287": 1.91, "N134–Si286": 1.77}, "broken_bonds_angstrom": {"N94–Ga110": 2.8}}]}, "charge +1": {"r²SCAN": [{"eV_higher": 0.53, "net_spin_moment_mu_B": 1, "new_bonds_angstrom": {"N94–Si286": 1.78, "N104–Si286": 1.75, "N105–Si286": 1.77, "N105–H287": 1.08, "Ga120–H287": 1.78, "N134–Si286": 1.78}, "broken_bonds_angstrom": {"N105–Ga120": 2.87}}, {"eV_higher": 0.65, "net_spin_moment_mu_B": 1, "new_bonds_angstrom": {"N94–Si286": 1.76, "N104–Si286": 1.76, "N105–H287": 1.08, "N134–Si286": 1.75, "Si286–H287": 1.77}}, {"eV_higher": 0.7, "net_spin_moment_mu_B": 1, "new_bonds_angstrom": {"N94–Si286": 1.76, "N94–H287": 1.09, "N104–Si286": 1.75, "N105–Si286": 1.79, "Ga110–H287": 1.76, "N134–Si286": 1.78}, "broken_bonds_angstrom": {"N94–Ga110": 2.84}}, {"eV_higher": 0.74, "net_spin_moment_mu_B": 1, "new_bonds_angstrom": {"N94–Si286": 1.79, "N104–Si286": 1.8, "N105–Si286": 1.81, "N134–Si286": 1.8}}]}, "charge 0": {"HSE06": [{"eV_higher": 0.13, "net_spin_moment_mu_B": 0, "new_bonds_angstrom": {"N94–Si286": 1.78, "N104–Si286": 1.78, "N105–Si286": 1.75, "Ga111–H287": 1.9, "Ga117–H287": 1.84, "Ga120–H287": 1.74, "N134–Si286": 1.79}}], "r²SCAN": [{"eV_higher": 0.11, "net_spin_moment_mu_B": 0, "new_bonds_angstrom": {"N94–Si286": 1.78, "N104–Si286": 1.78, "N105–Si286": 1.75, "Ga111–H287": 1.89, "Ga117–H287": 1.83, "Ga120–H287": 1.74, "N134–Si286": 1.79}}, {"eV_higher": 0.28, "net_spin_moment_mu_B": 0, "new_bonds_angstrom": {"Ga76–H287": 1.83, "Ga79–H287": 1.82, "Al90–H287": 1.77, "N94–Si286": 1.78, "N104–Si286": 1.79, "N105–Si286": 1.79, "N134–Si286": 1.79}}, {"eV_higher": 1.01, "net_spin_moment_mu_B": 0, "new_bonds_angstrom": {"N94–Si286": 1.77, "N104–Si286": 1.78, "N105–Si286": 1.78, "N134–Si286": 1.75, "N134–H287": 1.05, "Ga149–H287": 1.87}, "broken_bonds_angstrom": {"N133–Ga149": 2.54, "N134–Ga149": 2.89}}, {"eV_higher": 1.22, "net_spin_moment_mu_B": 0, "new_bonds_angstrom": {"N94–Si286": 1.78, "N104–Si286": 1.77, "N134–Si286": 1.77, "Si286–H287": 1.43}}]}}, "charges_tried_and_not_held_with_the_passivant": {"r²SCAN": {"+4": "a hole lay in the stack's own filled states, wholly or in part"}}, "run_times": ["r²SCAN relaxation in our DFT code, 27 runs (285 to 286 atoms): 55 to 366 s each on 16 vCPUs (AMD EPYC, Intel Xeon).", "search of the defect's forms with the learned potential PET-MAD, 6 runs (285 to 286 atoms): 217 to 675 s each on 16 vCPUs (AMD EPYC, Intel Xeon).", "r²SCAN single point with a search for lower states in our DFT code, 4 runs (285 to 286 atoms): 111 to 347 s each on 16 vCPUs (AMD EPYC, Intel Xeon).", "r²SCAN rough single points on the proposed forms in our DFT code, 18 runs (285 to 286 atoms): 40 to 290 s each on 16 vCPUs (AMD EPYC, AMD EPYC 9755, Intel Xeon, Intel Xeon 6975P-C, Intel Xeon Platinum 8259CL).", "r²SCAN relaxation in our DFT code, 41 runs (285 to 286 atoms): 11 to 36 s each on one H100.", "relaxations with a learned potential, and not DFT, 15 runs (285 to 286 atoms): 5 to 25 s each on one shared H100.", "r²SCAN single point with a search for lower states in our DFT code, 6 runs (285 to 286 atoms): 13 to 27 s each on one H100.", "HSE06 relaxation in our DFT code, 5 runs (285 to 286 atoms): 204 to 664 s each on 16 vCPUs (AMD EPYC, Intel Xeon).", "HSE06 single point with a search for lower states in our DFT code (285 atoms): 36 s on one H200.", "HSE06 relaxation in our DFT code, 9 runs (285 to 286 atoms): 16 to 29 s each on one H100.", "HSE06 single point with a search for lower states in our DFT code, 5 runs (285 to 286 atoms): 36 to 47 s each on one H100.", "HISS single point with a search for lower states in our DFT code, 4 runs (285 to 286 atoms): 51 to 57 s each on one H100.", "HISS single point with a search for lower states in our DFT code (285 atoms): 59 s on one H200.", "TASK single point with a search for lower states in our DFT code, 4 runs (285 to 286 atoms): 12 to 17 s each on one H100.", "TASK single point with a search for lower states in our DFT code (285 atoms): 141 s on 16 vCPUs (AMD EPYC).", "r²SCAN displacements of hydrogen in our DFT code (286 atoms): 562 s on 16 vCPUs (Intel Xeon 6975P-C).", "HSE06 relaxation in our DFT code, 2 runs (286 atoms): 295 to 306 s each on 32 vCPUs (AMD EPYC).", "HSE06 single point with a search for lower states in our DFT code, 2 runs (286 atoms): 2,241 to 2,743 s each on 32 vCPUs (Intel Xeon)."]}